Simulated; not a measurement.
{"what": "Decomposition of HCHO in the gas", "formula": "CH2O", "about": "The first step by which one uncharged molecule falls into two, in the gas, which competes with atomic layer deposition. Routes of several steps, chains of radicals, reactions between molecules and those on surfaces weren't searched, and any of them can be far faster. The molecule is a precursor, a co-reactant or a possible by-product of a cycle that deposits a conductor, and may never have been made. Formulas show which atoms are joined, and no multiple bonds.", "method": {"program": "The DFT code, in Gaussian basis sets, with all electrons and scalar relativity (X2C), but for the values that are marked as in plane waves.", "search": "The learned potential OrbMol-v2 searched each species' shapes, conformers and spins. It also ranked the breaking of every bond outside a ring, and the usual eliminations, in which an atom or group moves through a ring of up to six to another that then leaves. It sought the saddles of up to six with low products. DFT followed the loss of each ligand from a metal, and what the potential found likeliest of the rest. Retro-ene steps, those that break two bonds of a ring, and most within one alkyl group weren't searched.", "structures": "The lowest few forms of each low spin, and the saddles, were relaxed in PBE0-D3(BJ), which also gave the harmonic vibrations. That used x2c-TZVPPall on C and H, and the energies' basis on other atoms.", "energies": "Single points on those structures, each with a search for lower electronic states, in x2c-TZVPPall (quadruple zeta from K on) with added diffuse functions, and with no counterpoise correction. Open shells are unrestricted, and so is a singlet where that lowers it. Each species has the spin that is lowest in ωB97M-V, which is the main method, and a saddle has the molecule's. ωB97M(2) is a double hybrid, which can fail badly for a partly filled d shell.", "CCSD(T)": "On restricted Hartree–Fock orbitals, in x2c-TZVPPall, plus MP2's change on going to x2c-QZVPPall with added diffuse functions. Hf to Hg instead have cc-pwCVTZ-PP and cc-pwCVQZ-PP, with core potentials. The valence is correlated, with any shells just under it. It isn't extrapolated to a complete basis.", "plane_waves": "Four functionals that are used on metals' surfaces are shown for comparison, and enter no rate. They are PAW single points on the same structures and spins, with 10 Å or more between periodic images, and cutoffs centred on 510 or 570 eV. RPBE has no dispersion, and optB88-vdW is close kin to rev-vdW-DF2, so their agreement shows little.", "thermal_terms": "An ideal gas of rigid rotors with unscaled harmonic vibrations, in one conformer. The entropy of modes under about 100 cm⁻¹ is damped by Grimme's formula. All the methods share these terms, and the spin–orbit shift.", "charges_and_bond_orders": "Intrinsic charges come from the DFT code's own form of intrinsic atomic orbitals, and bond orders are Wiberg–Mayer indices in similar orbitals.", "rates": "A channel with a saddle has transition-state theory's rate, with no tunnelling. One without is a rough ceiling, as no path was calculated: the equilibrium constant, times the rate at which its products would rejoin at every collision of hard spheres 5 Å across. That ceiling and kT/h cap every channel. A barrier to rejoining, a change of spin or the need to line up can make the real rate lower by powers of ten. Each is then slowed to 100 Pa of N2 by Lindemann and Hinshelwood's formula, with strong collisions and harmonic states. They're forward rates alone, and an error of 10 kJ/mol changes one 8-fold at 300 °C. The shared entropies' error can be tenfold too, and isn't in the spread."}, "check_against_measurements": "A check on 9 measured activation energies (of β-hydride elimination from alkyls of B, Al and Ga, and of the decay of SiH4, Si2H6 and GeH4) missed its marks, as only 5 gave a saddle in PBE0. With ωB97M-V added for such saddles, 9 of the same cases give one, and ωB97M-V is off by a mean of 10 kJ/mol (6.3%), and most on Si2H6, whose saddle lies under its products. Its changes between like molecules are 83% off, and too few are clear for a verdict. On 36 measured main-group bond enthalpies (nearly all to H, halogens or alkyls, and none of them to Ga or In), ωB97M-V is off by a mean of 10 kJ/mol (3.1%), and passes the marks that were set beforehand. Those had too few cases like this molecule's fastest channel to check it. Against 5 measured rates of silanes' and aluminium alkyls' eliminations at high pressure, the rates were off by a mean factor of 18.1 in ωB97M-V, 19.8 in PBE0-D3(BJ) and 86.0 in r²SCAN-D4. As free-energy barriers, in ωB97M-V, 8 differences between them of over 0.2 eV (0.68 on average) were 29% off, and 100% had the right sign. So ωB97M-V missed our pass mark (tenfold, with differences under 50% off and 85% right in sign). No transition metal's rate was checked, nor the slowing at low pressure.", "searched": {"starts_of_the_molecule": 16, "channels_ranked_by_the_learned_potential": 3, "saddles_sought": 1, "saddles_that_it_found": 1}, "channels": [{"reaction": "HCHO → CO + H2", "how": "H and H join and leave the same C", "products_less_the_molecule": {"enthalpy_at_298_K_kJ_per_mol": {"ωB97M-V": 0.8, "PBE0-D3(BJ)": 31.3, "r²SCAN-D4": 21.4, "ωB97M(2)": -2.0, "CCSD(T)": -3.5}, "agreement": "They disagree on its sign, and span 35 kJ/mol.", "the_same_in_plane_waves": {"rev-vdW-DF2": 16.8, "r²SCAN+rVV10": 21.4, "optB88-vdW": 12.4, "RPBE": 10.5}, "PBE0-D3(BJ)_entropy_at_298_K_and_1_bar_J_per_mol_K": 109}, "saddle": {"notes": "It's the lowest of 24 tries with the learned potential, refined in PBE0-D3(BJ). It was followed downhill to both sides in PBE0-D3(BJ).", "over_the_molecule": {"enthalpy_at_298_K_kJ_per_mol": {"ωB97M-V": 342.7, "PBE0-D3(BJ)": 336.5, "r²SCAN-D4": 322.7, "ωB97M(2)": 351.2, "CCSD(T)": 341.6}, "agreement": "They agree on its sign, and span 28 kJ/mol, or 8% of ωB97M-V's.", "the_same_in_plane_waves": {"rev-vdW-DF2": 307.4, "r²SCAN+rVV10": 322.7, "optB88-vdW": 310.7, "RPBE": 307.4}, "PBE0-D3(BJ)_entropy_at_298_K_and_1_bar_J_per_mol_K": 8}, "in_PBE0-D3(BJ)": {"imaginary_wavenumber_cm⁻¹": 1905, "breaking": [{"bond": "C–H", "length_Å": 1.1, "PBE0_order": 0.78}, {"bond": "C–H", "length_Å": 1.65, "PBE0_order": 0.66}], "forming": [{"bond": "H–H", "length_Å": 1.277, "PBE0_order": 0.1}], "atoms_Å": "C 0.000 0.000 0.000; H -0.254 0.476 1.560; H -0.376 -0.582 0.854; O 0.407 0.862 -0.657"}}, "forward_rate_at_300_°C": {"log10_per_s_in_100_Pa_of_N2": {"ωB97M-V": -20.6, "PBE0-D3(BJ)": -20.1, "r²SCAN-D4": -18.9, "ωB97M(2)": -21.4, "CCSD(T)": -20.5}, "in_ωB97M-V": {"at_high_pressure": {"log10_per_s": -17.7, "Arrhenius_energy_kJ_per_mol": 348, "log10_of_the_prefactor_per_s": 14.0}, "log10_of_the_share_of_10_Pa_of_this_reactant_that_this_step_alone_would_split_at_equilibrium": 0.0}}}, {"reaction": "HCHO → HCO + H", "how": "a covalent bond breaks", "products_less_the_molecule": {"enthalpy_at_298_K_kJ_per_mol": {"ωB97M-V": 366.3, "PBE0-D3(BJ)": 356.3, "r²SCAN-D4": 351.9, "ωB97M(2)": 366.3, "CCSD(T)": 368.1}, "agreement": "They agree on its sign, and span 16 kJ/mol, or 4% of ωB97M-V's.", "the_same_in_plane_waves": {"rev-vdW-DF2": 362.6, "r²SCAN+rVV10": 351.6, "optB88-vdW": 359.7, "RPBE": 342.9}, "PBE0-D3(BJ)_entropy_at_298_K_and_1_bar_J_per_mol_K": 120}, "ceiling_on_the_forward_rate_at_300_°C": {"log10_per_s_in_100_Pa_of_N2": {"ωB97M-V": -22.2, "PBE0-D3(BJ)": -21.3, "r²SCAN-D4": -20.9, "ωB97M(2)": -22.2, "CCSD(T)": -22.3}, "in_ωB97M-V": {"at_high_pressure": {"log10_per_s": -16.4, "Arrhenius_energy_kJ_per_mol": 369, "log10_of_the_prefactor_per_s": 17.2}, "log10_of_the_share_of_10_Pa_of_this_reactant_that_this_step_alone_would_split_at_equilibrium": -11.5}}}], "these_channels_together": {"conditions": "10 Pa of the vapour in 100 Pa of N2. In ωB97M-V at 300 °C the fastest is HCHO → CO + H2, which has the rate of its saddle. It's for single molecules, with no oligomer counted.", "fastest_of_them_at_300_°C": "the same in every method", "log10_of_the_forward_rate_per_s": {"100 °C": {"ωB97M-V": -37.4, "PBE0-D3(BJ)": -36.6, "r²SCAN-D4": -34.7, "ωB97M(2)": -38.5, "CCSD(T)": -37.3}, "200 °C": {"ωB97M-V": -27.3, "PBE0-D3(BJ)": -26.6, "r²SCAN-D4": -25.1, "ωB97M(2)": -28.1, "CCSD(T)": -27.1}, "300 °C": {"ωB97M-V": -20.6, "PBE0-D3(BJ)": -20.1, "r²SCAN-D4": -18.9, "ωB97M(2)": -21.3, "CCSD(T)": -20.5}, "400 °C": {"ωB97M-V": -16.0, "PBE0-D3(BJ)": -15.5, "r²SCAN-D4": -14.5, "ωB97M(2)": -16.5, "CCSD(T)": -15.9}}, "spread_across_methods_in_powers_of_ten": {"100 °C": 3.8, "200 °C": 2.9, "300 °C": 2.4, "400 °C": 2.0}, "°C_at_which_the_forward_rate_reaches_0.01_per_s": {"ωB97M-V": "over 800", "PBE0-D3(BJ)": "over 800", "r²SCAN-D4": "over 800", "ωB97M(2)": "over 800", "CCSD(T)": "over 800"}, "°C_at_which_HCHO → CO + H2_alone_would_split_1%_of_10_Pa_of_its_reactant_at_equilibrium": {"ωB97M-V": "under 25", "PBE0-D3(BJ)": "under 25", "r²SCAN-D4": "under 25", "ωB97M(2)": "under 25", "CCSD(T)": "under 25"}}, "species": [{"species": "HCHO", "spin_in_ωB97M-V": "singlet", "in_PBE0-D3(BJ)": {"bond_lengths_Å": {"C–H": [1.11], "C–O": [1.2]}, "dipole_moment_D": 2.36, "highest_filled_level_eV": -7.85, "orbital_gap_eV": 6.47, "zero_point_energy_kJ_per_mol": 70.1, "entropy_at_298_K_J_per_mol_K": 219, "atoms_Å": "C 0.000 0.000 0.000; H -0.018 0.589 0.937; H -0.346 -1.049 0.077; O 0.372 0.470 -1.035"}}, {"species": "HCO", "spin_in_ωB97M-V": "doublet", "in_PBE0-D3(BJ)": {"bond_lengths_Å": {"C–H": [1.12], "C–O": [1.17]}, "atoms_Å": "C 0.000 0.000 0.000; H 0.622 0.402 -0.844; O -0.229 -1.132 0.178"}}, {"species": "H", "spin_in_ωB97M-V": "doublet"}, {"species": "CO", "spin_in_ωB97M-V": "singlet", "in_PBE0-D3(BJ)": {"bond_lengths_Å": {"C–O": [1.12]}, "atoms_Å": "C 0.000 0.000 0.000; O -1.112 0.001 -0.160"}}, {"species": "H2", "spin_in_ωB97M-V": "singlet", "in_PBE0-D3(BJ)": {"bond_lengths_Å": {"H–H": [0.74]}, "atoms_Å": "H 0.000 0.000 0.000; H -0.017 0.678 -0.309"}}], "relaxed_again_in_plane_waves": {"method": "From the same search, relaxed in rev-vdW-DF2 with the spin held, and with vibrations by finite differences. Its entropy is harmonic, at 1 bar, with softer modes raised to 50 cm⁻¹.", "species": [{"species": "HCHO", "in_rev-vdW-DF2": {"spin": "singlet", "entropy_at_298_K_J_per_mol_K": 219, "wavenumbers_cm⁻¹_(imaginary_as_negative)": "1147 1223 1482 1760 2776 2823"}}]}, "run_times": ["search over shapes, conformers and spins, with the learned potential OrbMol-v2, 4 runs (2 to 4 atoms): 9 to 13 s each on 4 vCPUs (AMD EPYC, Intel Xeon).", "rev-vdW-DF2 relaxations and vibrations in plane waves, in the DFT code (4 atoms): 190 s on 8 vCPUs (AMD EPYC).", "single points in four functionals in plane waves, in the DFT code, 7 runs (1 to 4 atoms): 43 to 77 s each on 8 vCPUs (AMD EPYC).", "PBE0-D3(BJ) relaxations and vibrations, in the DFT code, 5 runs (1 to 4 atoms): 3 to 15 s each on 4 vCPUs (AMD EPYC).", "single points in four functionals, with PBE0's charges and bond orders, in the DFT code, 6 runs (1 to 4 atoms): 4 to 10 s each on 4 vCPUs (AMD EPYC).", "survey of the ways to fall apart, with the learned potential OrbMol-v2 (4 atoms): 22 s on 4 vCPUs (AMD EPYC).", "CCSD(T) in a triple-zeta basis, and MP2 in a quadruple-zeta one, in the DFT code, 6 runs (1 to 4 atoms): 2 to 5 s each on 4 vCPUs (AMD EPYC).", "search for a saddle point, with the learned potential OrbMol-v2 (4 atoms): 49 s on 4 vCPUs (AMD EPYC).", "PBE0-D3(BJ) saddle search and vibrations, in the DFT code (4 atoms): 15 s on 4 vCPUs (AMD EPYC)."]}